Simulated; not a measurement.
{"formula": "In(OH)3", "space_group": "R-3", "property": "effective masses", "method": {"name": "r²SCAN without spin–orbit coupling or phonons, as the bare bands' conductivity masses, averaged over each edge's carriers at 300 K", "program": "The DFT code and BoltzTraP2 26.3.1", "known_error": "In our tests against HSE06 with spin–orbit coupling, r²SCAN's mean masses were 8% off for the electrons of 12 semiconductors and 13% off for the holes of nine, which were mostly too light."}, "notes": ["A carrier's mass is the harmonic mean over directions.", "The distance to the next band is the least at one k-point, among the states within 0.1 eV of the edge.", "Coordinates of k are in the reciprocal axes of the conventional cell.", "The remaining notes are on the crystal's structure and ground state.", "The gap in r²SCAN is typically 20 to 30% too narrow, by our tests."], "values": {"electron_mass_mₑ": 0.37, "electron_masses_by_direction_mₑ": {"in the ab plane": 0.37, "along c": 0.36}, "electron_density_of_states_mass_mₑ": 0.36, "effective_density_of_conduction_states_at_300_K_per_cm3": 5.5e+18, "conduction_bottom_at": "Γ", "distance_to_the_next_conduction_band_eV": 4.15, "hole_mass_mₑ": 2.5, "hole_masses_by_direction_mₑ": {"in the ab plane": 2.5, "along c": 2.5}, "hole_density_of_states_mass_mₑ": 4.9, "effective_density_of_valence_states_at_300_K_per_cm3": 2.7e+20, "valence_top_at": "zone-boundary point k = (0, 1, 0.5)", "distance_to_the_next_valence_band_eV": 0.0}, "structure": {"cell": {"a": 11.324, "c": 6.859}, "sites": [["In", "3a", 0, 0, 0], ["In", "9e", 0.5, 0, 0], ["O", "18f", 0.0074, 0.1629, 0.1759], ["O", "18f", 0.0528, 0.2732, 0.6037], ["H", "18f", 0.0235, 0.5992, 0.6505], ["H", "18f", 0.0734, 0.8807, 0.7382]], "relaxed_in": "r²SCAN", "starting_structure": "a calculated one from the Materials Project"}, "ground_state": {"method": "r²SCAN", "program": "dft", "energy_above_hull_meV_per_atom": 0, "magnetic_order": "none"}, "notes_on_the_results": {"notes": ["Two bands meet at the valence top, to within 5 meV."]}, "run_times": {"this_property": ["r²SCAN single point with band energies, 6 runs (28 atoms, 32 k-points): from 7 s (bands at 40 k-points) to 31 s (bands at 320 k-points) on 16 vCPUs (Intel Xeon), summing to 1.9 min.", "BoltzTraP2, band interpolation and Boltzmann transport (28 atoms, 6 bands, 594 irreducible k-points): 18 s on 4 vCPUs (Intel Xeon).", "Together these used 32 vCPU-minutes."]}}